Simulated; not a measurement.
{"formula": "LaMg11Ni", "space_group": "C2/m", "property": "Bader charges", "method": {"name": "r²SCAN, with Bader's analysis of the density", "program": "our DFT code", "known_error": "In our tests on over 100 crystals, our DFT code's and VASP's mean charges of an element differed by 0.01 e in the median, and by about 0.3 e at most, in perchlorates, where our DFT code's match a calculation with all the electrons."}, "notes": ["A Bader charge is not an oxidation state: in a salt it's usually smaller, and in an alloy it also counts how the atoms share the space.", "Our own script averages the atoms' charges, and gives any maximum of the density on a bond between two like atoms of a non-metal or metalloid to those atoms.", "Electrons between the atoms, as in an electride, count as an atom's unless the density has a maximum there."], "caution": "Some of these results are doubtful; see the notes after them.", "structure": {"cell": {"a": 5.659, "b": 14.401, "c": 7.634, "beta": 110.09}, "sites": [["La", "2a", 0, 0, 0], ["Mg", "2c", 0, 0, 0.5], ["Mg", "4e", 0.25, 0.25, 0], ["Mg", "8j", 0.095, 0.3973, 0.2263], ["Mg", "8j", 0.1898, 0.1691, 0.3624], ["Ni", "2d", 0, 0.5, 0.5]], "relaxed_in": "r²SCAN", "starting_structure": "a calculated one from the Alexandria database"}, "values": {"mean_charges_e": {"La": 1.08, "Mg": null, "Ni": -6.05}, "mean_basin_volumes_Å3": {"La": 29.3, "Mg": 14.9, "Ni": 68.9}, "electrons_outside_the_atoms_per_formula_unit": null}, "ground_state": {"method": "r²SCAN", "program": "our DFT code", "energy_above_hull_meV_per_atom": 33, "magnetic_order": "none"}, "notes_on_the_results": {"notes": ["The density has maxima away from the nuclei, whose 3.09 electrons per formula unit belong to no atom.", "Some are so faint that a small change of the density could remove them. Mg has +0.73 e with them and about +0.45 without, so its charge is not settled.", "The basins leave out 10% of the cell, where the density is under 0.001 electrons per bohr³ or belongs to no atom."]}, "run_times": {"this_property": ["Our DFT code, r²SCAN single point with Bader charges (13 atoms, 375 k-points): 59 s on 16 vCPUs (AMD EPYC)."]}}